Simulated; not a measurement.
{"formula": "Ca2V3O8", "space_group": "P6_3", "property": "piezoelectric response", "method": {"name": "r²SCAN+U (U = 1 eV on V), from the Berry phases and stresses of strained cells, the Born charges and the vibrations at Γ, at 0 K, with those charges from Berry phases, and with the electronic permittivity in HSE06, in its magnetic order and averaged over that order's domains", "program": "dft", "known_error": "In our tests of r²SCAN on three crystals like wurtzite, d₃₃ was 2 to 20% from the measured one, and a soft crystal's coefficients, or those whose electrons' and atoms' parts largely cancel, can be much further off; none of those tests was on a magnet."}, "notes": ["Perturbation theory here doesn't take r²SCAN with spin, so the electronic permittivity, on which k² and g rest in part, is HSE06's. In our tests HSE06's electronic permittivity was 5% below the measured one in MnO, and 7 to 25% below PBEsol+U's in four oxides.", "The coefficients are the independent ones of one structural domain, in Voigt's notation, with x along a and y in the plane of a and b. e is for a held strain, and d for a free crystal. Both change sign in the inverted crystal.", "The remaining notes are on the crystal's structure and ground state.", "r²SCAN+U can choose the wrong magnetic order, or give one to a crystal that really has none.", "A U can give moments to a compound with one d electron that really has none, as it does the metal SrVO₃, and VO₂, whose ions really pair."], "caution": "The crystal's structure or ground state is in some doubt; see the notes after the results.", "structure": {"cell": {"a": 5.962, "c": 10.506}, "sites": [["Ca", "2b", "1/3", "2/3", 0], ["Ca", "2b", "1/3", "2/3", 0.4158], ["V", "6c", 0.1484, 0.3265, 0.6904], ["O", "2a", 0, 0, 0.091], ["O", "2b", "1/3", "2/3", 0.7876], ["O", "6c", 0.0429, 0.5347, 0.589], ["O", "6c", 0.137, 0.8284, 0.2832]], "relaxed_in": "r²SCAN+U (U = 1 eV on V)", "starting_structure": "a calculated one from the Alexandria database"}, "values": {"largest_longitudinal_e_C_per_m2": 0.52, "largest_longitudinal_d_pC_per_N": 9.6, "largest_shear_d_pC_per_N": 76.0, "size_of_hydrostatic_d_pC_per_N": 2.6, "largest_longitudinal_g_mV_m_per_N": 28.1, "largest_thickness_coupling_k2_percent": 0.7, "largest_shear_thickness_coupling_k2_percent": 7.3, "largest_clamped_film_e31f_C_per_m2": 1.63, "largest_harvesting_figure_GPa": 6.0, "e_C_per_m2": {"e14": -1.31, "e15": 0.41, "e31": 0.37, "e33": 0.28}, "d_pC_per_N": {"d14": -76.0, "d15": 23.6, "d31": 1.0, "d33": 0.6}, "elastic_constants_GPa": {"C11": 191, "C12": 119, "C13": 84.7, "C33": 175, "C44": 17.2}}, "ground_state": {"method": "r²SCAN+U", "program": "dft", "energy_above_hull_meV_per_atom": 129, "magnetic_order": "antiferromagnetic"}, "notes_on_the_results": {"notes": ["The longitudinal e is largest in size along any direction 49° from c, at +0.52 C/m². Of that, +0.01 comes from the electrons with the atoms held, and +0.51 from the atoms' shifts, to which the vibration at 204 cm⁻¹ (64% O, 24% Ca and 13% V, by kinetic energy) gives +0.65.", "A plate's most nearly longitudinal thickness vibration has a coupling k² of up to 0.7%, with the plate's normal along any direction 38° from c. Along it, the static permittivity with the cell held is 26.0, and the stiffness against stretching is 151 GPa. A shear thickness vibration's k² is up to 7.3%, with the normal along any direction 29° from c. Its motion is along (x, y, z) = (0.04, 1.00, −0.01) if the normal lies between x and z, with an e of 0.54 C/m² in size and a stiffness at zero field of 21.6 GPa. The static permittivity along that normal is 19.3.", "In a film that its substrate holds in the plane, the transverse coefficient e₃₁,f, which is the charge on its faces for a stretch in the plane, is up to 1.63 C/m² in size, with the film's normal along any direction 73° from c. With that normal, e₃₁,f is −1.63 C/m² for a stretch along (x, y, z) = (−0.23, 0.64, 0.74) if the normal lies between x and z, against +0.92 for one across that. Of the −1.63, −0.01 comes from the electrons with the atoms held, and −1.62 from the atoms' shifts, to which the vibration at 204 cm⁻¹ (64% O, 24% Ca and 13% V, by kinetic energy) gives −1.05. The harvesting figure e₃₁,f²/ε is up to 6.0 GPa, with the normal along any direction 68° from c, where e₃₁,f is 1.61 C/m² in size and the film's relative permittivity is 49.2.", "In size, the largest longitudinal d is 9.6 pC/N, along any direction 54° from c. The largest voltage coefficient g of a plate with electrodes on its faces, which is d over the free crystal's permittivity, both along its normal, is 28.1 mV m/N, along any direction 35° from c. The largest shear coefficient of any cut is 76.0 pC/N in size, with the field along any direction normal to c, and the shear in the plane normal to the field. The hydrostatic coefficient, which is the polarisation that an equal pressure on all sides gives, is 2.6 pC/N in size. For a field along the polar axis, in whichever sense gives the larger result, the least of the three principal strain coefficients is 0.6 pC/N. That is no further from zero than its error of 0.8 pC/N, so its sign isn't settled.", "For comparison, the crystal was relaxed again and calculated wholly in PBEsol, with a U of 2.4 eV on V. Its volume there is 1.1% smaller. Its gap on the k-mesh is then 1.43 eV. That gives a largest longitudinal e of 0.66 C/m² and d of 13.5 pC/N. That relaxation, and any run in PBEsol with phonons or Berry phases, count in this record's times, but not in its values.", "The remaining notes are on the crystal's structure and ground state.", "Another structure of this formula, one from the Materials Project in space group C2/m, lies 106 meV per atom below the crystal."]}, "run_times": {"this_property": ["r²SCAN+U finite-difference Γ-point phonons with their ground state (52 atoms, 24 k-points, spin-polarised): 3.2 h on 16 vCPUs (Intel Xeon).", "r²SCAN+U single point with Berry-phase polarisation, 88 runs (52 atoms, spin-polarised): from 92 s (45 k-points) to 8.7 min (96 k-points) on 16 vCPUs, summing to 4.4 h.", "HSE06 single point (52 atoms, 12 k-points, spin-polarised): 35 min on 16 vCPUs (Intel Xeon).", "HSE06 DFPT permittivity and Born charges with their ground state (52 atoms, 12 k-points, further k-points of its own for the field's response, spin-polarised): 24 min on 32 vCPUs (Intel Xeon).", "PBEsol+U single point, 3 runs (52 atoms, spin-polarised): from 22 s (16 k-points) to 56 s (60 k-points) on 16 vCPUs (AMD EPYC), summing to 1.7 min.", "PBEsol+U search for the lowest filling of the orbitals (52 atoms, 4 k-points, spin-polarised, light settings): 3.8 min on 4 vCPUs (AMD EPYC).", "PBEsol+U relaxation (52 atoms, 16 k-points, spin-polarised, 7 steps): 58 s on 16 vCPUs (AMD EPYC).", "PBEsol+U single point with band energies, 2 runs (52 atoms, 60 k-points, spin-polarised): 89 s (bands at 20 k-points) and 3.0 min (bands at 69 k-points) on 16 vCPUs (AMD EPYC).", "PBEsol+U DFPT Γ-point phonons, permittivity and Born charges with their ground state (52 atoms, 45 k-points, further k-points of its own for the field's response, spin-polarised): 1.7 h on 16 vCPUs (Intel Xeon).", "PBEsol+U single point with Berry-phase polarisation, 9 runs (52 atoms, 96 k-points, spin-polarised): 73 s to 5.6 min each on 16 vCPUs, summing to 30 min.", "Together these used 180 vCPU-hours."]}}